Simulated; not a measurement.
{"formula": "CaGdO(BO3)", "space_group": "Pnma", "property": "relaxed structure and formation energy", "method": {"name": "r²SCAN", "program": "dft", "known_error": "On oxides and halides in our tests, it missed measured formation enthalpies by 0.07 eV per atom and volumes by 1% on average. Its competing phases and elements may have used any of our builds. Put on one zero, their energies agreed within 0.13 meV per atom in nine of ten, but about one magnetic run in fifty ended in another state."}, "notes": ["A learned potential took the relaxation's first steps, and DFT finished it. No distortion of lower symmetry was looked for, except any that an order of spins or orbitals brings, so the crystal may be unstable against one.", "The hull is built from a list of measured and predicted phases of these elements, in the same method. Most of those were relaxed by a learned potential and then loosely by DFT, which in a few left the potential's cell as it was.", "A label such as O1 counts that element's sites, in the structure's order.", "Our list of phases has no other structure of this formula, so none was compared.", "The gap in r²SCAN is typically 20 to 30% too narrow, by our tests.", "r²SCAN can choose the wrong magnetic order, or give one to a crystal that really has none."], "structure": {"cell": {"a": 10.476, "b": 3.627, "c": 9.744}, "sites": [["Ca", "4c", 0.0825, 0.25, 0.1756], ["Gd", "4c", 0.1158, 0.25, 0.5875], ["B", "4c", 0.1974, 0.25, 0.8688], ["O", "4c", 0.0051, 0.25, 0.3874], ["O", "4c", 0.0665, 0.25, 0.8452], ["O", "4c", 0.2435, 0.25, 0.0015], ["O", "4c", 0.2785, 0.25, 0.7559]], "relaxed_in": "r²SCAN", "before_relaxation": {"source": "a guess, made by putting other elements into another crystal's structure, and relaxing or resizing it with learned potentials", "space_group": "Pnma", "cell": {"a": 10.496, "b": 3.638, "c": 9.718}, "sites": [["Ca", "4c", 0.082, 0.25, 0.1734], ["Gd", "4c", 0.1156, 0.25, 0.587], ["B", "4c", 0.1987, 0.25, 0.8684], ["O", "4c", 0.0054, 0.25, 0.3871], ["O", "4c", 0.0675, 0.25, 0.8457], ["O", "4c", 0.2451, 0.25, 0.0013], ["O", "4c", 0.279, 0.25, 0.7544]]}}, "values": {"formation_energy_eV_per_atom": -3.325, "energy_above_hull_meV_per_atom": 0, "cohesive_energy_eV_per_atom": 6.71, "band_gap_eV": 4.65, "gap_is_direct": true, "least_direct_gap_eV": 4.65, "density_g_per_cm3": 4.88, "volume_Å3_per_atom": 13.22, "magnetic_order": "antiferromagnetic", "kind_of_order_is_decided_in_this_method": true, "net_moment_μB_per_formula_unit": 0.0, "dimensions_of_bonding": 3, "is_polar": false, "nearest_neighbours_Å": {"B–O": 1.38, "Ca–O": 2.22, "Gd–O": 2.23}, "neighbours": {"Ca": "6 O at 2.22 to 2.45 Å [CaO₆ octahedron, uneven bonds, angles 79 to 113°; 1 more O at 3.22 Å]", "Gd": "7 O at 2.23 to 2.56 Å", "B": "3 O (1 at 1.38 and 2 at 1.39 Å)", "O1": "1 Ca at 2.22 Å and 3 Gd (2 at 2.23 and 1 at 2.27 Å)", "O2 and O4": "1 B at 1.39 Å, 2 Ca at 2.40 to 2.45 Å and 1 Gd at 2.37 to 2.56 Å", "O3": "1 B at 1.38 Å, 1 Ca at 2.39 Å and 2 Gd at 2.48 Å"}, "shortest_distances_of_other_pairs_Å": {"Gd–Gd": 3.48, "Ca–Gd": 3.6, "Ca–Ca": 3.63}, "lowest_mixture_of_other_formulas": [{"formula": "Ca4GdO(BO3)3", "space_group": "Cm", "share_of_atoms": 0.643, "formation_energy_eV_per_atom": -3.217, "structure_is_from": "the Materials Project"}, {"formula": "Gd2O3", "space_group": "Ia-3", "share_of_atoms": 0.179, "formation_energy_eV_per_atom": -3.722, "structure_is_from": "the Materials Project"}, {"formula": "GdBO3", "space_group": "C2/c", "share_of_atoms": 0.179, "formation_energy_eV_per_atom": -3.31, "structure_is_from": "the Materials Project"}], "energy_above_that_mixture_meV_per_atom": -2}, "notes_on_the_results": {"notes": ["Through its 6 O, Ca shares edges with 2 Ca and 4 Gd, and corners with 1 Gd and 5 B. Through its 7 O, Gd shares edges with 4 Ca, 4 Gd and 1 B, and corners with 1 Ca and 2 B. Through its 3 O, B shares an edge with 1 Gd, and corners with 5 Ca and 2 Gd.", "The formation energy is relative to fcc Ca, ferromagnetic hcp Gd, α-rhombohedral B and O₂ molecules.", "The relaxed crystal is itself among the listed phases, one built by analogy with a form of CaYBO₄.", "The band gap is direct, at Γ."]}, "run_times": {"relaxation_and_ground_state": ["The learned potential PET-OMat, first guess at the structure, which DFT may not use (28 atoms): 8 s on 4 vCPUs (Intel Xeon).", "r²SCAN single point, 8 runs (28 atoms, spin-polarised): from 24 s (20 k-points, light settings) to 64 s (32 k-points) on 4 vCPUs (Intel Xeon), summing to 5.2 min.", "r²SCAN single point, 8 runs (spin-polarised): from 13 s (56 atoms, 8 k-points, light settings) to 65 s (28 atoms, 108 k-points) on 16 vCPUs (Intel Xeon), summing to 3.8 min.", "r²SCAN relaxation (28 atoms, 32 k-points, spin-polarised, 7 steps): 33 s on 16 vCPUs (Intel Xeon).", "r²SCAN single point with band energies, 2 runs (28 atoms, 108 k-points, spin-polarised): 37 s (bands at 66 k-points) and 46 s (bands at 4 k-points) on 16 vCPUs.", "Together these used 1.9 vCPU-hours."]}}